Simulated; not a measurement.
{"formula": "Sc5ZrNi4", "space_group": "P4/mmm", "property": "orbital make-up of the electronic states", "method": {"name": "r²SCAN, with Löwdin's projections of the states", "program": "our DFT code", "known_error": "In our tests on 61 crystals, our DFT code and VASP agreed within 0.05 eV on a centre and 1 point on a share nine times in ten, but another choice of orbitals often changes a share by 10 to 60% of itself, and typically moves a centre by 0.1 eV, or by 0.3 for an early metal's d and 0.7 for a metal's p."}, "notes": ["Our DFT code projects the states on free atoms' orbitals, made orthogonal by Löwdin's method, and our own script averages over energy, so counts and shares are approximate.", "A shell's centre is the mean energy of the middle 80% of its filled states, over all its element's atoms, and its marks are the means around their 10% and 90% points. Its count includes its share of the bonds, so a formally empty shell has one too.", "Energies are from the Fermi level, and states are counted down to −12 eV, or −17 for Sc 3d and Zr 4d. A shell may have gaps between its marks, so its centre is a mean and needn't be a level. Weight in a distant band can pull a mark far out, and the centre too.", "Densities of states are of both spins, and are converged to about 5%, except beside narrow peaks and in dips. Those at the Fermi level are averaged over about 0.1 eV, so beside a steep edge they take in its tail.", "The rest of the states lies in shells that aren't named, such as most elements' outer s, or in no orbital, as between the atoms. Most metals' empty p shells aren't projected on, so their neighbours' counts and shares take in part of that weight.", "The d shell of Sc is wide enough to take in part of the neighbours' states, so its weight in the filled states and at the Fermi level can be too high."], "caution": "The crystal's structure or ground state is in some doubt; see the notes after the results.", "structure": {"cell": {"a": 3.158, "c": 17.252}, "sites": [["Sc", "1a", 0, 0, 0], ["Sc", "2g", 0, 0, 0.1826], ["Sc", "2g", 0, 0, 0.3634], ["Zr", "1d", 0.5, 0.5, 0.5], ["Ni", "2h", 0.5, 0.5, 0.0914], ["Ni", "2h", 0.5, 0.5, 0.2727]], "relaxed_in": "r²SCAN", "starting_structure": "a calculated one from the Alexandria database"}, "values": {"filled_shells": {"Sc 3d": {"electrons_per_atom": 1.9, "centre_eV": -1.97, "lower_mark_eV": -3.5, "upper_mark_eV": -0.3}, "Zr 4d": {"electrons_per_atom": 3.3, "centre_eV": -1.02, "lower_mark_eV": -2.4, "upper_mark_eV": -0.2}, "Ni 3d": {"electrons_per_atom": 8.9, "centre_eV": -2.1, "lower_mark_eV": -2.9, "upper_mark_eV": -1.2}}, "states_at_the_fermi_level_per_eV_per_atom": 0.73, "mean_states_per_eV_per_atom_in_ranges_from_the_fermi_level": {"−1.5 to 0 eV": 0.79, "−0.3 to 0 eV": 0.88, "0 to 0.3 eV": 0.81, "0 to 1.5 eV": 1.05}, "shares_at_the_fermi_level_percent": {"Sc 3d": 40, "Ni 3d": 22, "Zr 4d": 17, "the rest": 22}, "states_at_the_fermi_level_per_eV_per_atom_of_its_element": {"Sc 3d": 0.58, "Zr 4d": 1.22, "Ni 3d": 0.41}}, "ground_state": {"method": "r²SCAN", "program": "our DFT code", "energy_above_hull_meV_per_atom": 38, "magnetic_order": "antiferromagnetic", "kind_of_order_is_decided_in_this_method": false}, "notes_on_the_results": {"notes": ["Within 1.5 eV of the Fermi level the density of states, per eV and atom and averaged over about 0.1 eV, is highest (1.86) at +1.25 eV. It stays above half of that from +0.88 to +1.48 eV. Within 1.5 eV of the Fermi level it is lowest (0.63) at −0.80 eV.", "The remaining notes are on the crystal's structure and ground state.", "The magnetic order is undecided, since the lowest states are too close to rank with confidence. Only some starts reach its moments, and DFT often gives such a metal moments that the real one lacks, so this one's may not be real."]}, "run_times": {"this_property": ["Our DFT code, r²SCAN single point with density of states (20 atoms, 8×8×8 k-mesh, 15×15×15 k-mesh for the density of states, spin-polarised): 12 min on 16 vCPUs (AMD EPYC)."]}}